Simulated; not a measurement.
{"formula": "BaZn3F9", "space_group": "P6/mmm", "property": "magnetic ground state among collinear orders", "method": {"name": "r²SCAN", "program": "dft", "known_error": "On oxides and halides that come out as metals without a U in our tests, it told rightly whether a magnet has a net moment or is an antiferromagnet in 25 of 44, and gave moments to 32 of 38 that have no magnetic order. Its competing phases and elements may have used any of our builds. Put on one zero, their energies agreed within 0.13 meV per atom in nine of ten, but about one magnetic run in fifty ended in another state."}, "notes": ["The moments are spins alone, and a site's is that within a sphere whose radius is about 0.4 of its atom's shortest bond.", "A label such as F1 counts that element's sites, in the structure's order.", "Without a U, r²SCAN can turn an insulating oxide or halide with moments into a metal.", "r²SCAN can give a metal moments that are too large, or that the real one lacks, and can choose the wrong order."], "caution": "Some of these results are doubtful; see the notes after them.", "structure": {"cell": {"a": 7.319, "c": 3.859}, "sites": [["Ba", "1a", 0, 0, 0], ["Zn", "3g", 0.5, 0, 0.5], ["F", "3f", 0.5, 0, 0], ["F", "6m", 0.1907, 0.3814, 0.5]], "relaxed_in": "r²SCAN", "starting_structure": "a calculated one from the Alexandria database"}, "values": {"magnetic_order": "ferromagnetic", "kind_of_order_is_decided_in_this_method": false, "net_moment_μB_per_formula_unit": 0.65, "magnetisation_T": 0.042, "site_moments_μB": {"Zn": 0.09, "F1": 0.05, "F2": 0.04}, "spin_polarisation_at_fermi_level_percent": -7, "list_of_orders": [{"order": "no moments", "energy_meV_per_magnetic_atom": 0}, {"order": "parallel spins", "energy_meV_per_magnetic_atom": 1.3}]}, "ground_state": {"method": "r²SCAN", "program": "dft", "energy_above_hull_meV_per_atom": 100}, "notes_on_the_results": {"notes": ["By their coarse meshes of k-points, the list's energies can be several meV off.", "The polarisation is averaged over about 0.1 eV, and is negative since it favours the minority spin.", "The magnetic order is undecided, since no order with opposed spins was tried. The values are for parallel spins. The pairs that F bridges at over 140° are Zn–F–Zn at 3.86 Å (180°).", "This is the lowest state found from two collinear starts. The list's distances and energies, per Zn, are from rougher runs with fewer k-points, on the structure relaxed from parallel spins. With the two compared states relaxed and with the full k-points, the best other state lies 2.8 meV per Zn higher.", "The ground state's Fermi level lies about 0.4 eV below a gap of about 4.4 eV, with 1 hole between them for every 13 atoms. It isn't a half-metal: the majority spin has a gap of 4.66 eV, but the Fermi level lies 0.08 eV below it."]}}